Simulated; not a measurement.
{"formula": "Sc4PdPt3", "space_group": "P4/mmm", "property": "Bader charges", "method": {"name": "r²SCAN, with Bader's analysis of the density", "program": "our DFT code", "known_error": "In our tests on over 100 crystals, our DFT code's and VASP's mean charges of an element differed by 0.01 e in the median, and by about 0.3 e at most, in perchlorates, where our DFT code's match a calculation with all the electrons."}, "notes": ["Sites are numbered by element in the order of the structure's list, and are given only where an element's atoms differ by 0.05 e or more.", "A Bader charge is not an oxidation state: in a salt it's usually smaller, and in an alloy it also counts how the atoms share the space.", "Our own script averages the atoms' charges, and gives any maximum of the density on a bond between two like atoms of a non-metal or metalloid to those atoms.", "Electrons between the atoms, as in an electride, count as an atom's unless the density has a maximum there.", "The values leave out spin–orbit coupling."], "values": {"mean_charges_e": {"Sc": 1.66, "Pd": -1.31, "Pt": -1.78}, "charges_of_unlike_sites_e": {"Pt1": -1.79, "Pt2": -1.88, "Pt3": -1.68}, "mean_basin_volumes_Å3": {"Sc": 10.2, "Pd": 22.9, "Pt": 26.0}}, "structure": {"cell": {"a": 4.638, "c": 6.594}, "sites": [["Sc", "4i", 0, 0.5, 0.2512], ["Pd", "1a", 0, 0, 0], ["Pt", "1b", 0, 0, 0.5], ["Pt", "1c", 0.5, 0.5, 0], ["Pt", "1d", 0.5, 0.5, 0.5]], "relaxed_in": "r²SCAN", "starting_structure": "a calculated one from the Alexandria database"}, "ground_state": {"method": "r²SCAN", "program": "our DFT code", "energy_above_hull_meV_per_atom": 7, "magnetic_order": "none"}, "run_times": {"this_property": ["Our DFT code, r²SCAN single point with Bader charges (8 atoms, 640 k-points): 21 s on 4 vCPUs (AMD EPYC)."]}}